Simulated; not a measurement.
{"formula": "NbO", "space_group": "Pm-3m", "property": "core-level binding energy in X-ray photoemission", "of": {"line": "O 1s"}, "method": {"name": "HSE06 without the valence electrons' spin–orbit coupling, with a core electron lifted to the Fermi level on one atom in a supercell of 48 atoms, and the valence electrons relaxed (ΔSCF)", "program": "dft", "known_error": "In our tests without moments, this calculation in HSE06 missed 25 measured lines of B to Ti by 0.45 eV on average, mostly on the low side."}, "notes": ["The energies are the calculation's own, with no measured line to set their scale. In the supercell, the DFT code's search for a lower state of the electrons was off. Satellites, vibrations and surfaces are left out."], "values": {"binding_energy_from_the_fermi_level_eV": 531.14, "counted_from": "the Fermi level"}, "structure": {"cell": {"a": 4.217}, "sites": [["Nb", "3c", 0, 0.5, 0.5], ["O", "3d", 0.5, 0, 0]], "relaxed_in": "r²SCAN", "starting_structure": "a measured one from the Crystallography Open Database"}, "ground_state": {"method": "r²SCAN", "program": "dft", "energy_above_hull_meV_per_atom": 0, "magnetic_order": "none"}, "notes_on_the_results": {"notes": ["The same calculation in plain r²SCAN gives 531.63 eV. Part of that difference is the core's own, and alike in all of the element's crystals."]}, "run_times": {"this_property": ["HSE06 single point (6 atoms, 432 k-points): 16 s on 16 vCPUs (AMD EPYC).", "HSE06 ΔSCF core-level binding energy from a ground state and a spin-polarised core-hole run (48 atoms, 54 k-points): 18 min on 32 vCPUs (AMD EPYC).", "r²SCAN single point (6 atoms, 432 k-points): 4 s on 4 vCPUs (AMD EPYC).", "r²SCAN ΔSCF core-level binding energy from a ground state and a spin-polarised core-hole run (48 atoms, 54 k-points): 55 s on 16 vCPUs (AMD EPYC).", "Together these used 9.8 vCPU-hours."]}}